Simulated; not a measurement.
{"formula": "CoHPO3·H2O", "space_group": "Pca2_1", "property": "band gap and magnetic moments under pressure", "method": {"name": "r²SCAN+U+rVV10 (U = 2.3 eV on Co), from cells of slightly less and more volume with the shape and atoms relaxed, at 0 K", "program": "dft", "known_error": "In our tests of r²SCAN on nine mostly stiff crystals without moments, the gap's dE/d ln V was on average 1.0 eV from the measured one and its dE/dP 7 meV per GPa, though a soft crystal's error per GPa can be many times that, and those tests say nothing of a magnet's slopes."}, "notes": ["Its molecules, chains or layers are only weakly bound to one another, so the modulus, and any slope per GPa, is rough.", "The remaining notes are on the crystal's structure and ground state.", "In our tests on oxides, the gap in r²SCAN with a U missed measured ones by 0.5 eV on average, and was about as often too wide as too narrow.", "r²SCAN+U+rVV10 can choose the wrong magnetic order, or give one to a crystal that really has none."], "caution": "Some of these results are doubtful; see the notes after them.", "values": {"gap_slope_with_pressure_meV_per_GPa": -8.8, "gap_slope_with_log_volume_eV": 0.44, "least_direct_gap_slope_with_log_volume_eV": 0.37, "log_moment_slope_with_log_volume": 0.0, "hydrostatic_bulk_modulus_GPa": 49.9}, "structure": {"cell": {"a": 8.97, "b": 7.781, "c": 10.087}, "sites": [["Co", "4a", 0.0944, 0.1257, 0], ["Co", "4a", 0.0925, 0.1315, 0.3557], ["H", "4a", 0.0139, 0.7323, 0.1783], ["H", "4a", 0.044, 0.5827, 0.5163], ["H", "4a", 0.0641, 0.4011, 0.2109], ["H", "4a", 0.1307, 0.4686, 0.0059], ["H", "4a", 0.1368, 0.4576, 0.3493], ["H", "4a", 0.2207, 0.742, 0.7594], ["P", "4a", 0.0918, 0.1359, 0.6772], ["P", "4a", 0.2471, 0.7664, 0.8953], ["O", "4a", 0.0068, 0.9625, 0.6757], ["O", "4a", 0.0573, 0.387, 0.0457], ["O", "4a", 0.0596, 0.3857, 0.308], ["O", "4a", 0.1105, 0.8747, 0.4048], ["O", "4a", 0.1126, 0.8646, 0.9511], ["O", "4a", 0.1858, 0.1568, 0.8031], ["O", "4a", 0.1861, 0.1644, 0.5524], ["O", "4a", 0.23, 0.5909, 0.4589]], "relaxed_in": "r²SCAN+U+rVV10 (U = 2.3 eV on Co)", "starting_structure": "a measured one from the Crystallography Open Database"}, "ground_state": {"method": "r²SCAN+U+rVV10", "program": "dft", "energy_above_hull_meV_per_atom": 11, "band_gap_eV": 3.48, "magnetic_order": "antiferromagnetic"}, "notes_on_the_results": {"notes": ["With 2% less and more volume (steps of 0.02 in ln V), and the shape and atoms relaxed, in the same magnetic order, the pressure changes by +1.04 and −0.96 GPa, which is a bulk modulus of 49.9 GPa. Each 1% of volume changes a by 0.14%, b by 0.58% and c by 0.28%.", "The r²SCAN+U+rVV10 gap changes by −9 meV when squeezed and by +8 meV when stretched, so dE/d ln V is 0.44 eV and dE/dP is −8.8 meV per GPa.", "The least direct gap changes by −8 meV when squeezed and by +7 meV when stretched, so its dE/d ln V is 0.37 eV and its dE/dP is −7.4 meV per GPa.", "The integral of the spin density's size, which is 0.33 μB per atom, changes by −0.01% when squeezed and by +0.01% when stretched, so d ln m/d ln V is 0.00.", "A slope of under 1 eV in the volume is within the method's error, so even its sign is unsure.", "The remaining notes are on the crystal's structure and ground state.", "The lowest calculated mixture of competing phases rests on the fitted energy of Co, with which that metal's compounds are usually off by 0.1 eV for each of its atoms, and seldom by over 0.3. Alloys and other metal-rich compounds of Co are left out in r²SCAN+U+rVV10, and one of them might lower the mixture."]}, "run_times": {"this_property": ["r²SCAN+U+rVV10 relaxation in a fixed cell, 6 runs (72 atoms, 72 k-points, spin-polarised): from 6.8 min (4 steps) to 10 min (7 steps) on 16 vCPUs (Intel Xeon), summing to 53 min.", "r²SCAN+U+rVV10 single point with band energies, 3 runs (72 atoms, 72 k-points, bands at 57 k-points, spin-polarised): 3.6 to 5.6 min each on 16 vCPUs (Intel Xeon), summing to 14 min.", "Together these used 18 vCPU-hours."]}}